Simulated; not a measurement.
{"film": "amorphous SiO₂ with one OH group to six Si", "guest": "Tl", "charge": "+1", "method": "Plane-wave PAW DFT in our DFT code, at Γ, in fixed periodic cells with one added atom of the guest. Many starts were proposed by a learned potential, and r²SCAN found every structure here, with a cutoff of 330 eV, coarse grids and a held total spin. Energies are single points at those structures, with a free spin and the program's search for lower electronic states, in r²SCAN, r²SCAN+rVV10 and PBEsol at 570 eV, and in HSE06 and DD-PBE0 at 510 eV. (The cutoffs are smooth, and the program's warnings quote their upper ends, 10% higher.) Another method may prefer another site, spin or path than r²SCAN's. DD-PBE0 is PBE0 with 1/ε∞ of exact exchange, here 0.47. A full shell with a wide gap was tested for a magnetic state only in r²SCAN. There is no spin–orbit coupling, and no thermal or zero-point term. A cell's highest filled and lowest empty Kohn–Sham levels are given where they lie at the guest, shifted for its images, which can put them outside the gap.", "cells": "The film is modelled by 5 periodic cells, with no surface, which were chosen from 12 for a low energy and a wide gap. Each was built from chosen groups, with no dangling bond, by Wooten, Winer and Weaire's bond switching on our own rough springs, at a chosen 2.15 g/cm³, so its chemistry is assumed, and a deposited film has more defects. The learned potential PET-MAD-S 1.6 then relaxed each, with or without a brief anneal, and kept whichever of 60 or more local disturbances lowered it, and r²SCAN+rVV10 relaxed it to zero stress. This record uses 3 of them.", "check_against_measurements": "This film and charge haven't been checked. In the method's main check, which it missed, singly charged ions' barriers in SiO₂ and As₂Se₃ were about a quarter too low. Six looser comparisons were from 56% too low to 31% too high, and four disputed or doubtful measurements were missed by factors of 2 to 9.", "known_errors": "Cells' barriers scatter by a median 21% of their mean. A missed chain leaves a barrier too high, and a missed site too low. Searched twice as hard from another seed, 11 barriers under 2.8 eV moved by a mean of 7% (37% at worst). Higher ones are usually too high: 11 moved by a mean of 12% (39% at worst), mostly downwards. The RPA, at r²SCAN's structures, differed from 113 full shells' barriers by a mean of 4%, and VASP's r²SCAN from 14 barriers by 1%. In cells four times as large, 9 barriers at charge +1 moved by a mean of 1.4%, and 3 other saddles weren't found again. Real films have rarer and deeper traps, and other defects, than a few small cells do.", "film_alone": {"atoms_in_a_cell": {"Si": 36, "O": 75, "H": 6}, "density_g_per_cm3": 2.2, "r²SCAN_permittivity_at_Γ_as_a_median_of_three_cells": {"static": 3.94, "optical": 2.13}, "gap_at_Γ_eV": {"r²SCAN": 6.36, "r²SCAN+rVV10": 6.23, "PBEsol": 5.64, "HSE06": 7.5, "DD-PBE0": 10.59}}, "definitions": "A cell's barrier is the highest top on the lowest chain of hops found that takes the guest from its lowest site to a site at least 10 Å away, and counts from the lowest site. The search, in r²SCAN, pulled the guest from the low sites in many directions, ran elastic bands between some of them, converged the saddles that mattered, and relaxed to both sides of each. The other methods were run only at the first site and r²SCAN's one or two highest tops, so they can miss their own highest. It's that atom's own barrier, with no field and no other defect. The charge is the whole cell's, and the barrier has no correction for its images. The film's strain energy is that of its atoms as they stand, with the guest taken away, over the untouched film. Its lasting change compares the last site with the first, each emptied and relaxed. Two of the film's atoms count as bonded up to 0.33 Å over their covalent radii's sum, unless both are Si, Ge, B or P and they share two or more N, O or C neighbours. A bond is listed as broken or made only if their distance also changes by over 0.5 Å, and a metal's contacts with metals, Si or Ge aren't listed.", "this_charge's_mean_energy_over_the_stablest_at_mid-gap_eV": {"r²SCAN": 0.0, "HSE06": 0.0}, "mean_barrier_eV": {"r²SCAN": 1.13, "r²SCAN+rVV10": 1.1, "PBEsol": 1.05, "HSE06": 1.2, "DD-PBE0": 1.17}, "methods_spread_percent_of_r²SCAN's": 13, "methods_agree_on_the_cells'_order": true, "rates": {"about": "log₁₀ of the rate a second of such a move, from each method's mean barrier, with an assumed prefactor of 10¹³ a second, no field, and the film and the charge unchanged. An error of 0.2 eV is 1.5 powers of ten at 400 °C.", "100 °C": {"r²SCAN": -2.3, "r²SCAN+rVV10": -1.9, "PBEsol": -1.2, "HSE06": -3.2, "DD-PBE0": -2.8, "r²SCAN's_slowest_and_fastest_cells": [-12.2, 3.4]}, "400 °C": {"r²SCAN": 4.5, "r²SCAN+rVV10": 4.8, "PBEsol": 5.1, "HSE06": 4.0, "DD-PBE0": 4.2, "r²SCAN's_slowest_and_fastest_cells": [-1.0, 7.7]}}, "by_cell": {"cell 1": {"search": "219 pulls and 21 bands met 49 sites and 16 converged saddles, in 5,170 force calls, of which the last 3,783 gained little or nothing.", "barrier_eV": {"r²SCAN": 0.71, "r²SCAN+rVV10": 0.71, "PBEsol": 0.64, "HSE06": 0.72, "DD-PBE0": 0.73}, "r²SCAN": {"lowest_site": {"film's_bonds_changed": {"broken": {"Si–O": 2}, "made": {"Si–O": 2}}, "neighbours_Å": "O 2.69", "guest's_Bader_charge_e": 0.89, "cell's_moment_μB": 0, "lowest_empty_level": {"over_the_film's_valence_edge_eV": 5.5, "share_on_the_guest": 0.51}, "film's_strain_energy_eV": 0.3, "atoms_within_3.6_Å_of_the_guest_xyz": "O 1.07 2.23 1.06; O 0.19 1.62 -2.63; O -0.92 -0.99 2.82; O -2.88 0.00 1.39; O -2.91 0.84 -1.05; O 2.13 -2.33 -0.51; O 3.15 -0.38 0.80; O -0.54 3.24 -0.63; H 1.89 2.39 1.56; O 1.62 -1.11 2.86"}, "highest_top": {"distance_from_the_lowest_site_Å": 5.8, "film's_bonds_changed_since_then": "none", "neighbours_Å": "O 2.69, O 2.69", "guest's_Bader_charge_e": 0.87, "cell's_moment_μB": 0, "lowest_empty_level": {"over_the_film's_valence_edge_eV": 4.73, "share_on_the_guest": 0.63}, "film's_strain_energy_eV": 0.32, "atoms_within_3.6_Å_of_the_guest_xyz": "O 2.19 1.56 -0.08; O -2.52 -0.95 -0.11; O -0.76 -2.66 -0.82; O -1.23 2.28 -1.61; O 2.48 -0.31 1.89; Si -2.19 -2.54 -0.06; O -3.05 1.51 0.10; Si 3.22 0.79 0.94; Si -3.45 0.09 0.70"}, "hops": [{"top_eV": 0.6, "neighbours_at_the_top_Å": "O 2.70", "next_site_eV": 0.34, "neighbours_there_Å": "none (the nearest is O at 2.72)", "guest_moves_Å": 4.3, "film's_largest_move_Å": 1.3, "lesser_sites_passed": 2}, {"top_eV": 0.71, "neighbours_at_the_top_Å": "O 2.69, O 2.69", "next_site_eV": 0.01, "neighbours_there_Å": "none (the nearest is O at 2.72)", "guest_moves_Å": 8.0, "film's_largest_move_Å": 1.0, "lesser_sites_passed": 1}], "film's_bonds_changed_at_the_end": "none", "lasting_change_in_the_film_eV": -0.07}}, "cell 2": {"search": "141 pulls and 12 bands met 52 sites and 16 converged saddles, in 5,020 force calls, of which the last 3,868 gained little or nothing.", "barrier_eV": {"r²SCAN": 0.8, "r²SCAN+rVV10": 0.76, "PBEsol": 0.77, "HSE06": 0.89, "DD-PBE0": 0.88}, "r²SCAN": {"lowest_site": {"film's_bonds_changed": "none", "neighbours_Å": "O 2.67", "guest's_Bader_charge_e": 0.89, "cell's_moment_μB": 0, "film's_strain_energy_eV": 0.37, "atoms_within_3.6_Å_of_the_guest_xyz": "O 0.39 -0.90 -2.49; O -0.62 -1.60 2.30; H -0.47 -0.59 -2.84; O -2.27 1.50 -1.19; O -1.91 1.98 1.24; O 2.55 1.50 0.71; O -0.24 -3.29 0.26; O -2.62 -1.89 -1.24"}, "highest_top": {"distance_from_the_lowest_site_Å": 10.9, "film's_bonds_changed_since_then": "none", "neighbours_Å": "O 2.49, O 2.71", "guest's_Bader_charge_e": 0.87, "cell's_moment_μB": 0, "highest_filled_level": {"over_the_film's_valence_edge_eV": -0.61, "share_on_the_guest": 0.42}, "lowest_empty_level": {"over_the_film's_valence_edge_eV": 5.23, "share_on_the_guest": 0.59}, "film's_strain_energy_eV": 0.78, "atoms_within_3.6_Å_of_the_guest_xyz": "O 2.09 0.02 -1.36; O -2.14 0.43 1.60; O -0.17 -0.81 2.69; O 0.02 -0.11 -2.89; O -2.89 1.11 -0.75; H 3.04 0.18 -1.24; Si 1.61 0.21 -2.91; O -0.37 3.25 0.77; Si -1.64 -0.19 3.00; Si -3.41 0.36 0.58; O 1.70 3.00 -0.86"}, "hops": [{"top_eV": 0.5, "neighbours_at_the_top_Å": "O 2.64", "next_site_eV": 0.23, "neighbours_there_Å": "none (the nearest is O at 2.77)", "guest_moves_Å": 3.6, "film's_largest_move_Å": 0.7}, {"top_eV": 0.57, "top_is": "the highest point of a pull or a band, as no saddle converged", "neighbours_at_the_top_Å": "none (the nearest is O at 2.77)", "next_site_eV": 0.2, "neighbours_there_Å": "none (the nearest is O at 2.84)", "guest_moves_Å": 0.2, "film's_largest_move_Å": 2.0, "lesser_sites_passed": 3}, {"top_eV": 0.59, "top_is": "the highest point of a pull or a band, as no saddle converged", "neighbours_at_the_top_Å": "O 2.64", "next_site_eV": 0.41, "neighbours_there_Å": "none (the nearest is O at 2.74)", "guest_moves_Å": 2.6, "film's_largest_move_Å": 2.0}, {"top_eV": 0.64, "neighbours_at_the_top_Å": "O 2.54", "next_site_eV": 0.06, "neighbours_there_Å": "none (the nearest is O at 2.86)", "guest_moves_Å": 4.2, "film's_largest_move_Å": 1.5, "lesser_sites_passed": 1}, {"top_eV": 0.8, "neighbours_at_the_top_Å": "O 2.49, O 2.71", "next_site_eV": 0.56, "neighbours_there_Å": "O 2.52", "guest_moves_Å": 4.3, "film's_largest_move_Å": 1.2, "lesser_sites_passed": 1}], "film's_bonds_changed_at_the_end": "none", "lasting_change_in_the_film_eV": -0.06}}, "cell 3": {"search": "148 pulls and 4 bands met 41 sites and 13 converged saddles, in 4,899 force calls, of which the last 3,669 gained little or nothing.", "barrier_eV": {"r²SCAN": 1.87, "r²SCAN+rVV10": 1.82, "PBEsol": 1.74, "HSE06": 1.98, "DD-PBE0": 1.9}, "r²SCAN": {"lowest_site": {"film's_bonds_changed": "none", "neighbours_Å": "O 2.70", "guest's_Bader_charge_e": 0.88, "cell's_moment_μB": 0, "lowest_empty_level": {"over_the_film's_valence_edge_eV": 5.23, "share_on_the_guest": 0.56}, "film's_strain_energy_eV": 0.3, "atoms_within_3.6_Å_of_the_guest_xyz": "O -1.44 -2.28 0.19; O 1.93 -0.80 1.84; O 0.15 3.01 -0.24; H -0.88 -2.90 -0.30; O -1.14 -1.39 2.63; O 2.93 1.19 0.58; O -3.09 0.98 -0.44; O -1.78 2.50 1.35; H 2.04 -1.68 2.25; O 2.55 -2.00 -1.29"}, "highest_top": {"distance_from_the_lowest_site_Å": 8.3, "film's_bonds_changed_since_then": "none", "neighbours_Å": "O 2.57, O 2.61, O 2.70", "guest's_Bader_charge_e": 0.84, "cell's_moment_μB": 0, "lowest_empty_level": {"over_the_film's_valence_edge_eV": 4.94, "share_on_the_guest": 0.55}, "film's_strain_energy_eV": 0.97, "atoms_within_3.6_Å_of_the_guest_xyz": "O 1.40 0.92 -1.95; O 2.60 -0.10 0.12; O -2.57 -0.75 0.39; O -2.00 1.82 0.53; O 1.49 -2.04 1.40; Si -2.67 0.57 1.32; O -1.72 0.34 2.62; O -0.98 -2.82 1.05; Si 2.85 0.70 -1.26; Si 2.91 -1.55 0.80; Si -2.47 -2.38 0.54; O -0.51 3.33 -1.08; Si 0.29 -2.92 2.07"}, "hops": [{"top_eV": 0.86, "neighbours_at_the_top_Å": "O 2.60, O 2.68", "next_site_eV": 0.4, "neighbours_there_Å": "none (the nearest is O at 2.94)", "guest_moves_Å": 7.0, "film's_largest_move_Å": 0.7, "lesser_sites_passed": 3}, {"top_eV": 1.87, "neighbours_at_the_top_Å": "O 2.57, O 2.61, O 2.70", "next_site_eV": 1.12, "neighbours_there_Å": "O 2.59, O 2.60, O 2.64", "guest_moves_Å": 4.9, "film's_largest_move_Å": 1.8, "lesser_sites_passed": 3}, {"top_eV": 1.39, "neighbours_at_the_top_Å": "O 2.46, O 2.65", "next_site_eV": 0.64, "neighbours_there_Å": "O 2.70, O 2.71", "guest_moves_Å": 3.4, "film's_largest_move_Å": 2.6}], "film's_bonds_changed_at_the_end": "none", "lasting_change_in_the_film_eV": 0.0}}}, "run_times": ["further relaxations at one charge, in r²SCAN at the searches' cutoff, in our DFT code, 3 runs (118 atoms): 45 to 54 s each on one H100.", "a stretch of the search for hops, in r²SCAN at the searches' cutoff, in our DFT code, 3 runs (118 atoms): 500 to 604 s each on one H100.", "single points in r²SCAN, with the search for lower states, in our DFT code, 9 runs (117 to 118 atoms): 55 to 410 s each on 8 vCPUs (AMD EPYC 9755).", "single points in r²SCAN, then r²SCAN+rVV10, then PBEsol, with the search for lower states, in our DFT code, 8 runs (118 atoms): 76 to 113 s each on 8 vCPUs (AMD EPYC 9755).", "single points in HSE06, then DD-PBE0, with the search for lower states, in our DFT code, 8 runs (118 atoms): 15 to 27 s each on one H100.", "relaxations of the film with the guest taken out, in r²SCAN at the searches' cutoff, in our DFT code, 3 runs (117 atoms): 137 to 177 s each on 4 vCPUs (AMD EPYC 9755).", "bands that could complete a lower chain, in r²SCAN at the searches' cutoff, in our DFT code (118 atoms): 34 s on one H100."]}